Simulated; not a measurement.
{"formula": "Ru2HfIn", "space_group": "Fm-3m", "property": "relaxed structure and formation energy", "method": {"name": "r²SCAN", "program": "dft", "known_error": "On alloys and other crystals with few anions or none in our tests, it missed measured formation enthalpies by 0.05 eV per atom and volumes by 1.5% on average. Its competing phases and elements may have used any of our builds. Put on one zero, their energies agreed within 0.13 meV per atom in nine of ten, but about one magnetic run in fifty ended in another state."}, "notes": ["A learned potential took the relaxation's first steps, and DFT finished it. No distortion of lower symmetry was looked for, except any that an order of spins or orbitals brings, so the crystal may be unstable against one.", "The values with spin–orbit coupling rest on a further run, with no atom moved. All the others leave it out.", "The hull is built from a list of measured and predicted phases of these elements, in the same method. Most of those were relaxed by a learned potential and then loosely by DFT, which in a few left the potential's cell as it was.", "In our tests the cohesive energies of 22 transition metals missed by 0.4 eV per atom on average, and a compound carries its elements' errors in proportion.", "The states at the Fermi level are averaged over about 0.1 eV.", "The formation energy is relative to hcp Ru, hcp Hf and tetragonal In.", "Our list of phases has no other structure of this formula, so none was compared."], "values": {"formation_energy_eV_per_atom": -0.488, "energy_above_hull_meV_per_atom": 42, "cohesive_energy_eV_per_atom": 5.83, "band_gap_eV": 0.0, "states_at_fermi_level_per_eV_per_atom": 0.95, "unenhanced_sommerfeld_coefficient_mJ_per_K2_per_mol_of_atoms": 2.24, "density_g_per_cm3": 12.42, "volume_Å3_per_atom": 16.56, "magnetic_order": "none", "formation_energy_with_spin_orbit_eV_per_atom": -0.494, "band_gap_with_spin_orbit_eV": 0.0, "states_at_fermi_level_with_spin_orbit_per_eV_per_atom": 0.97, "dimensions_of_bonding": 3, "is_polar": false, "nearest_neighbours_Å": {"Ru–Hf": 2.78, "Ru–In": 2.78}, "neighbours": {"Ru": "4 In at 2.78 Å, 4 Hf at 2.78 Å and 6 Ru at 3.21 Å", "Hf": "8 Ru at 2.78 Å and 6 In at 3.21 Å", "In": "8 Ru at 2.78 Å and 6 Hf at 3.21 Å"}, "lowest_mixture_of_other_formulas": [{"formula": "Hf3Ru4In", "space_group": "R-3m", "share_of_atoms": 0.667, "formation_energy_eV_per_atom": -0.714, "structure_is_from": "Alexandria"}, {"formula": "RuIn3", "space_group": "P4_2/mnm", "share_of_atoms": 0.222, "formation_energy_eV_per_atom": -0.243, "structure_is_from": "the Materials Project"}, {"formula": "Ru", "share_of_atoms": 0.111}], "energy_above_that_mixture_meV_per_atom": 42}, "structure": {"cell": {"a": 6.423}, "sites": [["Ru", "8c", 0.25, 0.25, 0.25], ["Hf", "4a", 0, 0, 0], ["In", "4b", 0.5, 0.5, 0.5]], "relaxed_in": "r²SCAN", "before_relaxation": {"source": "a calculated one from the Alexandria database", "space_group": "Fm-3m", "cell": {"a": 6.462}, "sites": [["Ru", "8c", 0.25, 0.25, 0.25], ["Hf", "4a", 0, 0, 0], ["In", "4b", 0.5, 0.5, 0.5]]}}, "notes_on_the_results": {"notes": ["The relaxed crystal is itself among the listed phases, one built by analogy with a form of Ru₂HfAl.", "No lower state came from starting with parallel or opposed spins."]}, "run_times": {"relaxation_and_ground_state": ["The learned potential PET-MAD, first guess at the structure, which DFT may not use (4 atoms): 12 s on 4 vCPUs (AMD EPYC).", "r²SCAN single point, 15 runs: from 4 s (4 atoms, 8×8×8 k-mesh, light settings) to 16 s (8 atoms, 256 k-points, spin-polarised, light settings) on 4 vCPUs (AMD EPYC), summing to 2.4 min.", "r²SCAN relaxation, 2 runs (4 atoms): 8 s (8×8×8 k-mesh, 5 steps) and 19 s (15×15×15 k-mesh, 4 steps) on 4 vCPUs (AMD EPYC).", "r²SCAN single point with band energies (4 atoms, 9×9×9 k-mesh, bands at 132 k-points): 8 s on 4 vCPUs (AMD EPYC).", "r²SCAN single point with density of states (4 atoms, 13×13×13 k-mesh): 9 s on 4 vCPUs (AMD EPYC).", "r²SCAN+SOC single point with density of states (4 atoms, 13×13×13 k-mesh): 9 s on 16 vCPUs (AMD EPYC).", "Together these used 16 vCPU-minutes."]}}